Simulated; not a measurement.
{"material": "amorphous Al₈₀B₁₀Si₁₀ oxide", "family": "silicate glasses and oxynitrides", "design": {"base": "Al", "second": "Si", "second_percent": 10, "third": "B", "third_percent": 10, "fourth": null, "fourth_percent": 0, "nitrogen": 0}, "nominal_atomic_percent": {"Al": 31.37, "B": 3.92, "O": 60.78, "Si": 3.92}, "method": "One cell of this glass, which learned potentials quenched from the melt and DFT then relaxed. One cell's values scatter about the glass's. Springs kept the hot anions from pairing. So fast a quench leaves more disorder than a real glass has, and the composition may really crystallise or unmix. VASP then calculated the cells in r²SCAN+rVV10 at one k-point, without spin. A cell counts as relaxed if no force is over 0.15 eV/Å. A learned potential proposes how the ions follow a strain or a field, and directions in which it slides are pinned. That can leave one cell's modulus a fifth too high. The moduli are Voigt's averages, an upper bound. Neighbours are counted within 1.32 times the cation's usual distance to its three nearest anions, and their means are over the cations. The mean bond length averages each kind of bond's median. The formation energy is from the elements' crystals and molecules, whose runs had their own cutoff and k-meshes, with no correction. The electrons' responses are plain r²SCAN's. The spectrum is of independent electrons on a finer mesh, with the empty bands raised by HSE06's shift. Tauc's line is fitted where α is 30,000 to 200,000 per cm, and no gap is given where it ends well below the cells' lowest transitions. The index is at 633 nm, from ε∞ in a finite field, with that spectrum's dispersion.", "check_against_measurements": {"summary": "Against measurements on dense films and bulk glasses of oxides and oxynitrides, this method's mean error, and its root-mean-square error in a change, were: density 1% low and 5% (45 cases); Young's modulus 18% low and 21% (29 cases); index 1% high and 3% (34 cases); dielectric constant κ 3% low and 37% (76 cases); Tauc gap 13% low and 23% (31 cases, and 1 with no value). Over amorphous materials of all sorts, they were 1% high and 2% for 50 bond lengths, and 1% high and 13% for 53 coordination numbers. No formation energy or thermal conductivity was compared.", "properties": {"density": {"bar": "met", "least_change_taken_as_resolved": "12%"}, "Young's modulus": {"bar": "missed, with an error in a change of 21% (23% among films), against a bar of 11% and 64% for predicting no change", "least_change_taken_as_resolved": "26%"}, "refractive index": {"bar": "missed, with an error in a change of 4.1% among films, against a bar of 3.5% and 19% for predicting no change", "least_change_taken_as_resolved": "7%"}, "dielectric constant κ": {"bar": "missed, with an error in a change of 37% (45% among films), against a bar of 15% and 90% for predicting no change", "least_change_taken_as_resolved": "45%"}, "Tauc gap": {"bar": "missed, with an error in a change of 23%, against a bar of 9% and 39% for predicting no change", "least_change_taken_as_resolved": "26%"}, "mean bond length": {"bar": "missed, with an error in a change of 2.7% among films, against a bar of 2% and 22% for predicting no change", "least_change_taken_as_resolved": "4%"}, "mean coordination number": {"bar": "missed, with an error in a change of 13% (15% among films), against a bar of 10% and 69% for predicting no change", "least_change_taken_as_resolved": "17%"}}}, "atoms_in_the_cell": {"Al": 32, "B": 4, "O": 62, "Si": 4}, "density_g_per_cm3": 2.943, "youngs_modulus_gpa": 138.355, "mean_coordination": 4.55, "mean_bond_length_angstrom": 1.784, "formation_energy_ev_per_atom": -3.091, "static_dielectric_constant": 7.71, "refractive_index": 1.629, "tauc_gap_ev": 5.891, "bulk_modulus_gpa": 100.181, "shear_modulus_gpa": 54.478, "electronic_dielectric_constant": 2.618, "hse06_gap_between_levels_at_gamma_ev": 5.422, "failures": [], "structure_from_the_learned_potential": {"cubic_cell_side_angstrom": 10.471, "positions_angstrom": {"Al": [[10.26, 1.667, 3.533], [3.635, 9.181, 2.942], [4.703, 6.904, 2.052], [1.015, 9.202, 7.401], [2.323, 7.704, 5.455], [9.339, 10.108, 5.731], [4.017, 3.873, 7.54], [4.283, 5.222, 4.752], [4.791, 4.102, 2.283], [8.292, 0.141, 2.72], [9.08, 5.123, 0.561], [5.191, 4.898, 10.059], [6.205, 9.132, 2.067], [1.906, 8.106, 0.695], [5.228, 1.119, 3.631], [2.048, 3.451, 4.255], [9.362, 7.537, 1.976], [2.313, 1.389, 9.197], [1.971, 0.138, 4.515], [8.905, 4.114, 5.429], [8.051, 8.702, 7.514], [0.562, 0.508, 1.155], [5.471, 1.784, 9.532], [10.234, 3.97, 8.292], [1.965, 2.068, 6.663], [10.425, 4.574, 3.139], [9.711, 1.201, 8.584], [7.076, 7.453, 10.233], [1.311, 5.204, 6.2], [9.713, 8.941, 9.822], [6.047, 2.972, 5.186], [7.253, 3.11, 7.825]], "B": [[7.145, 3.094, 0.728], [3.159, 10.055, 7.149], [3.636, 10.396, 0.508], [7.085, 5.993, 8.071]], "O": [[8.907, 5.786, 4.86], [8.833, 2.698, 8.508], [2.83, 0.577, 6.119], [3.258, 2.37, 8.065], [5.841, 7.833, 0.893], [7.526, 4.83, 7.611], [8.992, 0.564, 4.316], [4.306, 5.536, 0.987], [5.548, 1.256, 5.468], [3.561, 3.981, 3.712], [1.848, 4.443, 0.064], [9.125, 0.03, 7.444], [3.671, 2.965, 1.358], [1.08, 4.916, 4.409], [3.958, 0.874, 10.013], [5.226, 5.68, 3.333], [1.216, 1.961, 4.852], [3.768, 5.147, 8.817], [0.778, 2.109, 8.115], [6.09, 3.994, 0.934], [5.748, 2.826, 3.465], [8.306, 6.721, 0.734], [2.124, 7.037, 9.843], [9.952, 7.823, 3.597], [10.158, 0.194, 9.994], [10.342, 8.348, 8.339], [8.382, 3.569, 0.941], [1.059, 0.437, 2.913], [3.643, 0.437, 3.571], [1.513, 1.891, 0.305], [6.941, 9.72, 6.526], [4.53, 9.952, 1.382], [4.52, 10.102, 7.484], [1.395, 5.119, 8.04], [0.102, 8.409, 0.865], [2.298, 9.918, 0.552], [9.448, 3.297, 3.893], [8.074, 8.98, 2.049], [1.192, 3.326, 2.458], [2.13, 10.352, 8.277], [5.533, 3.484, 8.818], [6.337, 1.405, 7.964], [7.97, 8.76, 9.409], [6.785, 1.867, 0.209], [7.59, 3.026, 5.962], [8.928, 8.37, 5.888], [9.477, 1.146, 1.912], [9.793, 5.054, 9.517], [3.057, 7.755, 1.949], [0.681, 6.985, 5.856], [2.433, 8.863, 4.207], [7.249, 7.16, 7.482], [2.5, 3.706, 6.152], [2.656, 8.669, 6.876], [0.611, 9.959, 5.796], [6.406, 6.047, 9.35], [10.234, 4.176, 6.544], [3.12, 6.18, 5.62], [10.068, 5.715, 1.938], [5.161, 8.333, 3.254], [5.065, 4.178, 6.054], [6.538, 0.269, 2.849]], "Si": [[9.688, 7.192, 5.037], [5.819, 0.311, 6.823], [2.235, 5.53, 9.371], [2.131, 3.227, 1.085]]}}, "structure_relaxed_by_dft": {"cubic_cell_side_angstrom": 10.43, "positions_angstrom": {"Al": [[10.233, 1.7, 3.458], [3.678, 9.084, 2.935], [4.777, 6.828, 2.036], [0.912, 9.138, 7.405], [2.264, 7.656, 5.461], [9.303, 10.04, 5.628], [3.971, 3.844, 7.522], [4.237, 5.187, 4.735], [4.718, 4.033, 2.299], [8.263, 0.196, 2.668], [9.051, 5.293, 0.416], [5.169, 4.797, 10.07], [6.247, 9.065, 1.996], [1.975, 8.117, 0.677], [5.208, 1.061, 3.602], [1.969, 3.453, 4.227], [9.42, 7.634, 1.985], [2.321, 1.358, 9.186], [1.943, 0.091, 4.464], [8.823, 4.097, 5.389], [8.152, 8.8, 7.606], [0.54, 0.408, 1.122], [5.566, 1.738, 9.512], [10.217, 3.879, 8.225], [1.912, 2.043, 6.625], [10.272, 4.614, 3.107], [9.617, 1.18, 8.565], [7.091, 7.544, 9.941], [1.279, 5.172, 6.162], [9.525, 8.842, 9.931], [5.977, 2.898, 5.178], [7.201, 3.111, 7.762]], "B": [[7.163, 3.105, 0.725], [3.081, 9.991, 7.131], [3.733, 10.345, 0.47], [7.163, 5.892, 8.236]], "O": [[8.834, 5.765, 4.796], [8.755, 2.697, 8.475], [2.773, 0.548, 6.076], [3.191, 2.357, 8.017], [5.986, 7.683, 0.873], [7.439, 4.859, 7.471], [8.959, 0.582, 4.256], [4.28, 5.462, 1.016], [5.533, 1.161, 5.437], [3.477, 3.992, 3.679], [1.795, 4.429, 0.085], [9.079, 0.097, 7.311], [3.582, 2.906, 1.389], [1.015, 4.932, 4.354], [4.02, 0.9, 9.955], [5.235, 5.611, 3.344], [1.165, 1.937, 4.807], [3.772, 5.113, 8.826], [0.715, 2.124, 8.07], [5.992, 3.831, 0.973], [5.659, 2.776, 3.469], [8.653, 7.11, 0.312], [2.044, 7.014, 9.789], [9.971, 7.83, 3.63], [10.109, 0.154, 9.928], [10.07, 8.372, 8.319], [8.32, 3.775, 0.904], [1.045, 0.405, 2.878], [3.633, 0.378, 3.505], [1.475, 1.848, 0.291], [6.844, 9.538, 6.602], [4.645, 9.855, 1.303], [4.44, 10.046, 7.481], [1.433, 5.048, 7.987], [0.234, 8.586, 0.975], [2.404, 9.883, 0.51], [9.352, 3.297, 3.855], [8.112, 8.961, 2.062], [1.081, 3.314, 2.439], [2.041, 10.315, 8.246], [5.525, 3.429, 8.785], [6.319, 1.374, 7.903], [7.802, 9.145, 9.441], [6.93, 1.854, 0.177], [7.526, 2.998, 5.926], [8.828, 8.315, 5.887], [9.446, 1.184, 1.852], [9.757, 5.054, 9.357], [3.123, 7.698, 1.905], [0.632, 6.938, 5.896], [2.468, 8.776, 4.192], [7.407, 7.212, 8.046], [2.435, 3.671, 6.086], [2.571, 8.599, 6.899], [0.598, 9.824, 5.735], [6.541, 5.798, 9.521], [10.158, 4.162, 6.494], [3.074, 6.137, 5.613], [9.869, 5.801, 1.929], [5.223, 8.263, 3.207], [4.994, 4.108, 6.032], [6.524, 0.257, 2.802]], "Si": [[9.624, 7.164, 5.038], [5.774, 0.236, 6.82], [2.214, 5.494, 9.34], [2.052, 3.182, 1.087]]}}, "run_times": ["melt and quench on the learned potential PET-MAD-S 1.6 (with VASP's single points, to correct its pressure), 6 runs (102 atoms): 4,654 to 7,588 s each on 4 vCPUs (AMD EPYC, Intel Xeon).", "r²SCAN+rVV10 relaxation in VASP, 6 runs (102 atoms): 161 to 585 s each on 16 vCPUs (AMD EPYC, Intel Xeon).", "r²SCAN response to a field in VASP, 4 runs (102 atoms): 647 to 966 s each on 16 vCPUs (AMD EPYC, Intel Xeon).", "r²SCAN+rVV10 force constants in VASP, 4 runs (102 atoms): 409 to 710 s each on 16 vCPUs (AMD EPYC, Intel Xeon).", "r²SCAN+rVV10 elastic constants in VASP, 6 runs (102 atoms): 521 to 1,031 s each on 16 vCPUs (AMD EPYC, Intel Xeon).", "HSE06 levels in VASP, 4 runs (102 atoms): 120 to 138 s each on 16 vCPUs (AMD EPYC, Intel Xeon).", "r²SCAN optical spectrum in VASP, 4 runs (102 atoms): 317 to 474 s each on 16 vCPUs (Intel Xeon)."]}